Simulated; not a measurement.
{"formula": "SnTe", "space_group": "Pnma", "property": "a calculation that gave no result", "of": {"calculation": "a search for hops corrected by DFT", "settings": {"ion": "Sn", "by": "vacancy", "directions": 3}}, "method": {"name": "a search for hops corrected by DFT, for the crystal as relaxed in r²SCAN+rVV10", "program": "UPET 0.3.1, and the DFT code"}, "caution": "The crystal's structure or ground state is in some doubt; see the notes after the results.", "structure": {"cell": {"a": 12.256, "b": 4.429, "c": 4.748}, "sites": [["Sn", "4c", 0.12, 0.25, 0.0922], ["Te", "4c", 0.358, 0.25, 0.0112]], "relaxed_in": "r²SCAN+rVV10", "starting_structure": "a calculated one from the Open Quantum Materials Database"}, "ground_state": {"method": "r²SCAN+rVV10", "program": "dft", "energy_above_hull_meV_per_atom": 13, "magnetic_order": "none"}, "notes_on_the_results": {"notes": ["No barrier is given for Sn by vacancies in all three directions, since DFT didn't settle the saddle in 10 steps from the learned potential's structure. The search ran in the learned potential PET-MAD, in a supercell of 64 atoms that repeats every 13.0 Å, with the crystal's lattice held. The vacancy is made by removing Sn²⁺, against a uniform background charge. The crystal's gap is too narrow to tell whether the vacancy keeps that charge, or passes some of it to the bands. Energies are counted from the vacancy's lowest form, and the potential's values, in the same supercell, are in brackets. Those values and all of the potential's other figures below come from structures that the potential relaxed and DFT didn't. The hops calculated in r²SCAN+rVV10 are one of 4.55 Å along ⟨122⟩, with its saddle at 0.97 eV (1.06); one of 3.78 Å, at 1.08 eV (0.95). DFT's steps broke off before they had settled the saddle at 0.97 eV, so that energy is only the last step's, and is no result. The potential's own energies, on structures that it relaxed and DFT didn't, give 1.06 eV in this supercell. Taken as they stand, DFT's give a path in all three directions at 1.08 eV. That figure comes from a run that broke down, so it is no result. In the supercell the potential has 0.95 eV for the saddle that limits its own easiest path, and on the same structures, with no atom moved, a second potential, PET-OMat, has 0.84 eV.", "The remaining notes are on the crystal's structure and ground state.", "The crystal lies 13 meV per atom above another structure of this formula, a measured one (COD 4031692) in space group Fm-3m.", "In r²SCAN+rVV10, a gap as narrow as this crystal's is often half the real one, or less."]}, "run_times": {"this_calculation": ["The learned potential PET-MAD, relaxations and nudged elastic bands for a vacancy's hops, then single points of the smaller cell in PET-OMat (63 atoms, at least 5 paths, minima and saddles relaxed again with 319 atoms): 8.8 min on 16 vCPUs (AMD EPYC).", "The learned potential PET-MAD, finite-difference Hessian to precondition DFT's steps, 3 runs (63 atoms): 33 s to 1.9 min each on 4 vCPUs (AMD EPYC), summing to 4.2 min.", "r²SCAN+rVV10 single point, 15 runs (63 atoms, 4 k-points, charged cell): 21 to 30 s each on 16 vCPUs (AMD EPYC), summing to 6.0 min.", "Together these used 4.2 vCPU-hours."]}}